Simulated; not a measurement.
{"formula": "ScAgSn", "space_group": "P-62m", "property": "Mössbauer parameters", "of": {"nucleus": "119Sn"}, "method": {"name": "r²SCAN", "program": "dft", "known_error": "In our tests its isomer shifts missed 27 measured ones by 0.12 mm/s on average, and its splittings were typically a quarter off, and too large for tin(II)."}, "notes": ["The parameters are for atoms at rest. Velocities are for the γ ray of 23.87 keV. The splitting has the sign of eQVzz, for the excited level's tabulated quadrupole moment Q of −132 mb (Stone, IAEA, INDC(NDS)-0833, 2021). A site's number counts its element's sites in the structure's order.", "The isomer shift is against CaSnO₃ or SnO₂, from the density at the nucleus by a straight line that is fitted to the measured shifts of 27 sites. How well it ranks similar crystals hasn't been tested.", "Spin–orbit coupling is left out, which can move the gradients at and beside Sn. In our tests it moved some heavy elements' by next to nothing, and Bi's in Bi₂Se₃ by over half.", "The remaining notes are on the crystal's structure and ground state.", "A real form can lie above another if it is made at high pressure or temperature. DFT can also misrank two forms, as r²SCAN puts rutile above anatase, and hcp Co above bcc."], "caution": "The crystal's structure or ground state is in some doubt; see the notes after the results.", "structure": {"cell": {"a": 7.154, "c": 4.326}, "sites": [["Sc", "3f", 0.4314, 0, 0], ["Ag", "3g", 0.7523, 0, 0.5], ["Sn", "1a", 0, 0, 0], ["Sn", "2d", "1/3", "2/3", 0.5]], "relaxed_in": "r²SCAN", "starting_structure": "a measured one from the Crystallography Open Database"}, "values": {"sites": {"Sn1": {"isomer_shift_mm_per_s": 1.67, "quadrupole_splitting_mm_per_s": -0.08, "Vzz_1e21_V_per_m2": 0.96, "asymmetry": 0, "Vzz_axis": "along c"}, "Sn2": {"isomer_shift_mm_per_s": 1.69, "quadrupole_splitting_mm_per_s": 0.62, "Vzz_1e21_V_per_m2": -7.52, "asymmetry": 0, "Vzz_axis": "along c"}}, "mean_isomer_shift_mm_per_s": 1.68}, "ground_state": {"method": "r²SCAN", "program": "dft", "energy_above_hull_meV_per_atom": 8, "magnetic_order": "none"}, "notes_on_the_results": {"notes": ["By Löwdin's projections, Sn1's valence shell holds 1.51 s and 3.63 p electrons, of which the p orbital along the axis of Vzz holds 1.21 electrons, and the two across it 1.21 each on average; Sn2's valence shell holds 1.45 s and 3.59 p electrons, of which the p orbital along the axis of Vzz holds 1.23 electrons, and the two across it 1.18 each on average. These counts move charge from anions to cations, so they compare only between sites with like neighbours, and to about 0.03 electron. In our tests an imbalance of under 0.2 electron followed the gradient poorly. In a few test crystals an s electron was worth about +3.6 mm/s of shift, and a p electron −0.4.", "The remaining notes are on the crystal's structure and ground state.", "The crystal's relaxation began in space group Ima2 with 18 atoms in the primitive cell, and ended within 0.03 Å of the higher symmetry of space group P-62m.", "The crystal lies 8 meV per atom above another structure of this formula, one built by analogy with a form of LuAgSn, in space group P6_3mc."]}, "run_times": {"this_property": ["r²SCAN single point with electric field gradients (9 atoms, 2,736 k-points): 18 s on 16 vCPUs (AMD EPYC).", "r²SCAN single point with electric field gradients (9 atoms, 1,215 k-points): 31 s on 4 vCPUs (AMD EPYC).", "r²SCAN single point (9 atoms, 588 k-points): 30 s on 4 vCPUs (AMD EPYC).", "Together these used 8.9 vCPU-minutes."]}}